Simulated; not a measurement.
{"formula": "Ni2MnIn", "space_group": "Fm-3m", "property": "shifts of the vibrations at Γ with pressure", "method": {"name": "harmonic modes at Γ, from force constants by displacements in r²SCAN, in cells with 2% less and more volume, with the shape and atoms relaxed, in the same magnetic order", "program": "The DFT code, with our own scripts for the modes and their slopes", "known_error": "In our only test on a metal, Sb, the slope was nearly twice the measured one, while in 14 insulators without moments, half of 62 measured slopes, all under 10 cm⁻¹ per GPa, were met within 0.4."}, "notes": ["A Grüneisen parameter is −d ln ν/d ln V, and a slope is that times the frequency over the bulk modulus, both at zero pressure and 0 K.", "In our tests, two codes' Grüneisen parameters differed by up to 0.15 for lines above 170 cm⁻¹, and mostly by up to 0.4 for those from 90 to 150, and none under 90 was compared. For a line near 90 cm⁻¹ that pressure softens fast, they were −5.9 and −4.4.", "In our tests on 20 non-magnetic metals in r²SCAN, 1.5 times the k-points along each axis changed the highest line's Grüneisen parameter by 3% or less in 18, and by 10 and 14% in the other two.", "The k-points can move a metal's low modes far: in our tests a denser mesh raised one by half in one metal, and made a large imaginary one real in another.", "The remaining notes are on the crystal's structure and ground state.", "r²SCAN can give a metal moments that are too large, or that the real one lacks, and can choose the wrong order."], "caution": "Some of these results are doubtful; see the notes after them.", "values": {"highest_mode_slope_cm-1_per_GPa": 3.2, "highest_mode_gruneisen_parameter": 1.95, "least_gruneisen_parameter_of_modes_from_50_cm-1": 1.77, "modes": [{"frequency_cm-1": 163, "symmetry": "T2g", "allowed_in": "Raman", "gruneisen_parameter": 2.1, "slope_cm-1_per_GPa": 2.5, "kinetic_energy_and_motion": "Ni 100%"}, {"frequency_cm-1": 194, "symmetry": "T1u", "allowed_in": "infrared", "gruneisen_parameter": 1.77, "slope_cm-1_per_GPa": 2.5, "kinetic_energy_and_motion": "Mn 50%, In 46%"}, {"frequency_cm-1": 227, "symmetry": "T1u", "allowed_in": "infrared", "gruneisen_parameter": 1.95, "slope_cm-1_per_GPa": 3.2, "kinetic_energy_and_motion": "Ni 56%, Mn 31%"}], "bulk_modulus_GPa": 139}, "structure": {"cell": {"a": 6.027}, "sites": [["Ni", "8c", 0.25, 0.25, 0.25], ["Mn", "4a", 0, 0, 0], ["In", "4b", 0.5, 0.5, 0.5]], "relaxed_in": "r²SCAN", "starting_structure": "a measured one from the Crystallography Open Database"}, "ground_state": {"method": "r²SCAN", "program": "dft", "energy_above_hull_meV_per_atom": 49, "magnetic_order": "ferromagnetic"}, "notes_on_the_results": {"notes": ["If it's really a metal, free electrons largely hide the infrared lines.", "A separate calculation of its harmonic spectrum, by frozen waves, found no imaginary mode at its own wavevectors.", "The remaining notes are on the crystal's structure and ground state.", "Another structure of this formula, one built by analogy with a form of Ni₂MnGa, in space group I4/mmm, lies 5 meV per atom below the crystal."]}, "run_times": {"this_property": ["r²SCAN relaxation in a fixed cell, 3 runs (4 atoms, 16×16×16 k-mesh, spin-polarised, 1 step): 6 to 7 s each on 16 vCPUs (AMD EPYC), summing to 20 s.", "r²SCAN finite-difference Γ-point phonons with their ground state, 3 runs (4 atoms, 16×16×16 k-mesh, spin-polarised): 87 s to 1.9 min each on 16 vCPUs (AMD EPYC), summing to 5.1 min.", "Together these used 87 vCPU-minutes."]}}